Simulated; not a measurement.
{"formula": "CaFe2Sb2(PO4)6", "space_group": "R-3", "property": "electronic permittivity and Born charges", "method": {"name": "HSE06 perturbation theory, with the ions held, on the structure from r²SCAN+U (U = 2.5 eV on Fe), in its magnetic order", "program": "dft", "known_error": "In our tests of HSE06 on 15 magnetic insulators, beside four in which it gave no value or didn't finish, the electronic permittivity was typically 6% from the measured one, and no crystal's mean error was much over 10%, except in two compounds of Eu, whose values were 20 and 51% too high."}, "notes": ["The indices and the reflectance, at normal incidence, hold well below the gap and above the vibrations, and the polarisability is by Clausius and Mossotti's relation. A single permittivity is a mean over directions, and the single index and the reflectance follow from the mean electronic permittivity. The principal indices are listed lowest first, and the birefringence is their spread.", "Tensors have x along a and y in the plane of a and b, and a Born tensor is that of the atom at its site's listed position, with a row for each direction of the field. An element's sites are numbered in the structure's order.", "The structure's stability wasn't tested in HSE06.", "The values leave out spin–orbit coupling.", "The remaining notes are on the crystal's structure and ground state.", "In our tests on oxides, the gap in r²SCAN with a U missed measured ones by 0.5 eV on average, and was about as often too wide as too narrow.", "r²SCAN+U can choose the wrong magnetic order, or give one to a crystal that really has none."], "values": {"electronic_permittivity": 2.92, "refractive_index": 1.71, "principal_refractive_indices": [1.704, 1.704, 1.717], "birefringence": 0.013, "reflectance_below_the_gap": 0.068, "electronic_polarisability_Å3_per_formula_unit": 41.3, "electronic_permittivity_tensor": [[2.9, 0, 0], [0, 2.9, 0], [0, 0, 2.95]], "born_charges_e": [{"site": "Ca", "mean": 2.58, "tensor": [[2.37, -0.14, 0], [0.14, 2.37, 0], [0, 0, 3.01]]}, {"site": "Fe", "mean": 4.02, "tensor": [[3.85, -0.24, 0], [0.24, 3.85, 0], [0, 0, 4.37]]}, {"site": "Sb", "mean": 5.06, "tensor": [[5.17, -0.46, 0], [0.46, 5.17, 0], [0, 0, 4.86]]}, {"site": "P", "mean": 3.97, "tensor": [[4.0, 0.39, 0.41], [-0.74, 4.05, -0.29], [0.47, 0.47, 3.86]]}, {"site": "O1", "mean": -1.85, "tensor": [[-1.28, 0.47, -0.63], [0.55, -1.98, 1.11], [-0.58, 0.86, -2.27]]}, {"site": "O2", "mean": -1.91, "tensor": [[-1.97, 0.91, -0.12], [0.91, -2.07, 0.3], [-0.35, 0.53, -1.69]]}, {"site": "O3", "mean": -1.82, "tensor": [[-1.58, 0.33, 0.55], [0.53, -1.76, -0.69], [0.66, -0.65, -2.12]]}, {"site": "O4", "mean": -1.85, "tensor": [[-1.58, 0.65, 0.3], [0.99, -2.62, -0.71], [0.58, -0.83, -1.36]]}]}, "structure": {"cell": {"a": 8.283, "c": 22.412}, "sites": [["Ca", "3a", 0, 0, 0], ["Fe", "6c", 0, 0, 0.147], ["Sb", "6c", 0, 0, 0.351], ["P", "18f", 0.0028, 0.2924, 0.7498], ["O", "18f", 0.0087, 0.8055, 0.1928], ["O", "18f", 0.0337, 0.1985, 0.0843], ["O", "18f", 0.0828, 0.2255, 0.6978], ["O", "18f", 0.0873, 0.2219, 0.4008]], "relaxed_in": "r²SCAN+U (U = 2.5 eV on Fe)", "starting_structure": "a calculated one from the Materials Project"}, "ground_state": {"method": "r²SCAN+U", "program": "dft", "energy_above_hull_meV_per_atom": 0, "magnetic_order": "antiferromagnetic"}, "run_times": {"this_property": ["HSE06 single point (35 atoms, 9 k-points, spin-polarised): 44 s on 16 vCPUs (AMD EPYC).", "HSE06 DFPT permittivity and Born charges with their ground state (35 atoms, 9 k-points, further k-points of its own for the field's response, spin-polarised): 5.7 min on 32 vCPUs (AMD EPYC).", "Together these used 3.2 vCPU-hours."]}}